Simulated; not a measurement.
{"formula": "Na3PS4", "space_group": "P-42_1c", "property": "the optical frequencies, with the atoms that move in each", "method": {"name": "lattice dynamics at Γ, starting from the crystal as relaxed in BLYP", "program": "our DFT code", "run_in": "BLYP", "as_run": ["Our DFT code calculated the vibrations at Γ by perturbation theory in BLYP, for the relaxed crystal."], "in_general": "The harmonic frequencies at the zone centre of the primitive cell are calculated in the ground state's own method and magnetic order, for a metal or an insulator. They leave out the longitudinal shift, anharmonicity and the rest of the zone, so they can't show that a crystal is stable. Against 15 or more crystals' measurements, r²SCAN's and HSE06's highest frequency was typically 2 or 3% off, more if soft. Our DFT code gives the force constants, or VASP the forces on displaced atoms, from which our own scripts take them. The scripts impose the crystal's symmetry and the acoustic sum rule, and find the modes."}, "notes": ["Our DFT code calculated the vibrations at Γ by perturbation theory in BLYP, for the relaxed crystal."], "caution": "Some of these results are doubtful; see the notes after them.", "values": {"lowest_optical_vibration_at_Γ_in_cm⁻¹": 18, "highest_vibration_at_Γ_without_the_longitudinal_shift_in_cm⁻¹": 512}, "structure": {"cell": {"a": 7.157, "c": 7.308}, "sites": [["Na", "2a", 0, 0, 0], ["Na", "4d", 0, 0.5, 0.1033], ["P", "2b", 0, 0, 0.5], ["S", "8e", 0.1493, 0.1877, 0.3365]], "relaxed_in": "BLYP", "starting_structure": "a measured one from the Crystallography Open Database"}, "notes_on_the_results": {"notes": ["Optical vibrations at Γ in cm⁻¹, each with the element that has the largest share of its kinetic energy: 18 (×2, 63% Na), 53 (×2, 76% Na), 59 (100% Na), 59 (82% Na), 77 (×2, 72% S), 86 (56% S), 88 (×2, 57% S), 103 (×2, 63% S), 115 (100% S), 121 (×2, 95% Na), 122 (76% S), 132 (88% Na), 137 (×2, 84% Na), 138 (73% Na), 138 (85% Na), 145 (84% Na), 171 (×2, 71% Na), 172 (×2, 78% Na), 189 (100% S), 193 (97% S), 210 (99% S), 213 (97% S), 252 (88% S), 252 (84% S), 263 (×2, 84% S), 265 (×2, 88% S), 374 (100% S), 376 (100% S), 479 (64% P), 480 (×2, 64% P), 510 (66% P), 512 (×2, 66% P). In a polar crystal these are the transverse frequencies.", "The lowest frequency is too near zero to tell whether the crystal would distort, since for such a vibration a real one under 20 cm⁻¹ can't be told from an imaginary one.", "Each element's frequency in cm⁻¹, if one of its atoms moved in every primitive cell, all in step, with the other atoms held, as a root mean square over sites and directions: Na 122, P 413 and S 241. The root mean square of all the frequencies at Γ, with the three acoustic ones as zero, is 236 cm⁻¹."], "on_the_method": {"caveats": ["The lowest frequency is too near zero to tell whether the crystal would distort, since for such a vibration a real one under 20 cm⁻¹ can't be told from an imaginary one."]}}, "run_times": {"this_calculation": ["Our DFT code, BLYP DFPT Γ-point phonons with their ground state (16 atoms, 48 k-points): 55 s on 16 vCPUs (Intel Xeon)."]}}